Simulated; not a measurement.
{"formula": "V2CoPd9", "space_group": "P4/mmm", "property": "orbital make-up of the electronic states", "method": {"name": "r²SCAN, with Löwdin's projections of the states", "program": "our DFT code", "known_error": "In our tests on 61 crystals, our DFT code and VASP agreed within 0.05 eV on a centre and 1 point on a share nine times in ten, but another choice of orbitals often changes a share by 10 to 60% of itself, and typically moves a centre by 0.1 eV, or by 0.3 for an early metal's d and 0.7 for a metal's p."}, "notes": ["Our DFT code projects the states on free atoms' orbitals, made orthogonal by Löwdin's method, and our own script averages over energy, so counts and shares are approximate.", "A shell's centre is the mean energy of the middle 80% of its filled states, over all its element's atoms, and its marks are the means around their 10% and 90% points. Its count includes its share of the bonds, so a formally empty shell has one too.", "Energies are from the Fermi level, and states are counted down to −12 eV, or −17 for V 3d. A shell may have gaps between its marks, so its centre is a mean and needn't be a level. Weight in a distant band can pull a mark far out, and the centre too.", "Densities of states are of both spins, and are converged to about 5%, except beside narrow peaks and in dips. Those at the Fermi level are averaged over about 0.1 eV, so beside a steep edge they take in its tail.", "The rest of the states lies in shells that aren't named, such as most elements' outer s, or in no orbital, as between the atoms. Most metals' empty p shells aren't projected on, so their neighbours' counts and shares take in part of that weight.", "The remaining notes are on the crystal's structure and ground state.", "r²SCAN puts the magnetic metals Cr, Fe and Co too low in energy beside many of their compounds, so one that has been made can seem unstable, most of all where that element is among its competing phases.", "r²SCAN can give a metal moments that are too large, or that the real one lacks, and can choose the wrong order."], "values": {"filled_shells": {"V 3d": {"electrons_per_atom": 3.7, "centre_eV": -2.02, "lower_mark_eV": -4.8, "upper_mark_eV": -0.2}, "Co 3d": {"electrons_per_atom": 7.5, "centre_eV": -2.55, "lower_mark_eV": -4.6, "upper_mark_eV": -0.5}, "Pd 4d": {"electrons_per_atom": 9.3, "centre_eV": -3.02, "lower_mark_eV": -5.0, "upper_mark_eV": -0.9}}, "states_at_the_fermi_level_per_eV_per_atom": 0.95, "mean_states_per_eV_per_atom_in_ranges_from_the_fermi_level": {"−1.5 to 0 eV": 1.22, "−0.3 to 0 eV": 1.19, "0 to 0.3 eV": 0.79, "0 to 1.5 eV": 0.71}, "shares_at_the_fermi_level_percent": {"Pd 4d": 53, "V 3d": 30, "Co 3d": 9, "the rest": 9}, "states_at_the_fermi_level_per_eV_per_atom_of_its_element": {"V 3d": 1.7, "Co 3d": 0.99, "Pd 4d": 0.67}}, "structure": {"cell": {"a": 3.857, "c": 11.671}, "sites": [["V", "2g", 0, 0, 0.3276], ["Co", "1a", 0, 0, 0], ["Pd", "1c", 0.5, 0.5, 0], ["Pd", "2e", 0, 0.5, 0.5], ["Pd", "2h", 0.5, 0.5, 0.3343], ["Pd", "4i", 0, 0.5, 0.1682]], "relaxed_in": "r²SCAN", "starting_structure": "a calculated one from the Alexandria database"}, "ground_state": {"method": "r²SCAN", "program": "our DFT code", "energy_above_hull_meV_per_atom": 23, "magnetic_order": "antiferromagnetic"}, "notes_on_the_results": {"notes": ["Within 1.5 eV of the Fermi level the density of states, per eV and atom and averaged over about 0.1 eV, is highest (1.48) at −1.20 eV. Within 1.5 eV of the Fermi level it is lowest (0.47) at +1.00 eV."]}, "run_times": {"this_property": ["Our DFT code, r²SCAN single point with density of states (24 atoms, 7×7×7 k-mesh, 13×13×13 k-mesh for the density of states, spin-polarised): 4.7 min on 16 vCPUs (Intel Xeon)."]}}